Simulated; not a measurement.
{"formula": "Ba3Lu2O5Se", "space_group": "P4/mmm", "property": "relaxed structure and formation energy", "method": {"name": "r²SCAN", "program": "dft", "known_error": "On oxides and halides in our tests, it missed measured formation enthalpies by 0.07 eV per atom and volumes by 1% on average. Its competing phases and elements may have used any of our builds. Put on one zero, their energies agreed within 0.13 meV per atom in nine of ten, but about one magnetic run in fifty ended in another state."}, "notes": ["A learned potential took the relaxation's first steps, and DFT finished it. No distortion of lower symmetry was looked for, except any that an order of spins or orbitals brings, so the crystal may be unstable against one.", "The hull is built from a list of measured and predicted phases of these elements, in the same method. Most of those were relaxed by a learned potential and then loosely by DFT, which in a few left the potential's cell as it was.", "A label such as Ba1 counts that element's sites, in the structure's order.", "Our list of phases has no other structure of this formula, so none was compared.", "The gap in r²SCAN is typically 20 to 30% too narrow, by our tests."], "values": {"formation_energy_eV_per_atom": -3.221, "energy_above_hull_meV_per_atom": 0, "cohesive_energy_eV_per_atom": 6.08, "band_gap_eV": 3.08, "gap_is_direct": true, "least_direct_gap_eV": 3.08, "density_g_per_cm3": 7.1, "volume_Å3_per_atom": 19.58, "magnetic_order": "none", "dimensions_of_bonding": 3, "is_polar": false, "nearest_neighbours_Å": {"Lu–O": 2.07, "Ba–O": 2.71, "Ba–Se": 3.54}, "neighbours": {"Ba1": "12 O (4 at 3.06 and 8 at 3.18 Å) [BaO₁₂ cuboctahedron]", "Ba2": "4 O at 2.71 Å and 4 Se at 3.54 Å [BaO₄Se₄ square antiprism]", "Lu": "5 O (1 at 2.07 and 4 at 2.18 Å), 8 Ba (4 at 3.60 and 4 at 3.70 Å) and 1 Se at 3.68 Å [LuO₅Se octahedron, uneven bonds, angles 83 to 97°]", "O1": "2 Lu at 2.07 Å (180° apart) and 4 Ba at 3.06 Å", "O2": "2 Lu at 2.18 Å (166° apart) and 4 Ba (2 at 2.71 and 2 at 3.18 Å)", "Se": "8 Ba at 3.54 Å and 2 Lu at 3.68 Å"}, "shortest_distances_of_other_pairs_Å": {"Ba–Ba": 3.57}, "lowest_mixture_of_other_formulas": [{"formula": "Ba3Lu4O9", "space_group": "R3", "share_of_atoms": 0.727, "formation_energy_eV_per_atom": -3.486, "structure_is_from": "the Materials Project"}, {"formula": "BaSe", "space_group": "Fm-3m", "share_of_atoms": 0.182, "formation_energy_eV_per_atom": -2.389, "structure_is_from": "the Materials Project"}, {"formula": "BaO", "space_group": "Fm-3m", "share_of_atoms": 0.091, "formation_energy_eV_per_atom": -2.759, "structure_is_from": "the Materials Project"}], "energy_above_that_mixture_meV_per_atom": 0}, "structure": {"cell": {"a": 4.326, "c": 11.508}, "sites": [["Ba", "1a", 0, 0, 0], ["Ba", "2g", 0, 0, 0.3451], ["Lu", "2h", 0.5, 0.5, 0.1802], ["O", "1c", 0.5, 0.5, 0], ["O", "4i", 0, 0.5, 0.2031], ["Se", "1d", 0.5, 0.5, 0.5]], "relaxed_in": "r²SCAN", "before_relaxation": {"source": "a calculated one, made by putting other elements into a structure from the Materials Project or the Crystallography Open Database and relaxing it with the learned potential PET-OMat", "space_group": "P4/mmm", "cell": {"a": 4.34, "c": 11.687}, "sites": [["Ba", "1a", 0, 0, 0], ["Ba", "2g", 0, 0, 0.3446], ["Lu", "2h", 0.5, 0.5, 0.1779], ["O", "1c", 0.5, 0.5, 0], ["O", "4i", 0, 0.5, 0.2014], ["Se", "1d", 0.5, 0.5, 0.5]]}}, "notes_on_the_results": {"notes": ["Through its 12 O, Ba1 shares faces with 6 Ba and 8 Lu, and corners with 12 Ba. Through its 4 O and 4 Se, Ba2 shares faces with 6 Ba and 4 Lu, edges with 4 Ba, and corners with 12 Ba and 4 Lu. Through its 5 O and 1 Se, Lu shares faces with 8 Ba, and corners with 4 Ba and 6 Lu (Lu–O/Se–Lu 166 to 180°).", "The formation energy is relative to bcc Ba, hcp Lu (ferromagnetic in r²SCAN, unlike the real metal; the moments lower that metal by about 25 meV per Lu atom), O₂ molecules and trigonal Se.", "No moments survive from a start with parallel spins.", "The band gap is direct, at Γ."]}, "run_times": {"relaxation_and_ground_state": ["The learned potential PET-MAD, first guess at the structure, which DFT may not use (11 atoms): 12 s on 4 vCPUs (Intel Xeon).", "r²SCAN single point, 2 runs (11 atoms): 10 s (196 k-points) and 13 s (50 k-points, spin-polarised) on 4 vCPUs (Intel Xeon).", "r²SCAN relaxation (11 atoms, 50 k-points, 5 steps): 17 s on 4 vCPUs (Intel Xeon).", "r²SCAN single point with band energies, 2 runs (11 atoms, 50 k-points): 8 s (bands at 6 k-points) and 16 s (bands at 40 k-points) on 4 vCPUs (Intel Xeon).", "Together these used 5.1 vCPU-minutes."]}}